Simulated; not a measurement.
{"material": "ScRh3B", "space_group": "Pm-3m (221)", "method": "Plane-wave PAW DFT in our DFT code, on a perfect, fully ordered crystal, which may really be disordered, or stable only at another pressure or temperature. The main method, r²SCAN, relaxed it at 0 K within its space group, and searched its primitive cell for a lower electronic or magnetic state. Its Fermi surface is in r²SCAN, PBEsol, LAK (the meta-GGA of Lebeda, Aschebrock and Kümmel), HSE06 and r²SCAN with spin–orbit coupling, all from that structure and any moments, with no further search. Spin–orbit coupling is left out unless it's named. The interpolated bands were cut into sheets at a row of energies, for a thermal mean at 295 K, and Chambers's formula was summed over the electrons' semiclassical orbits on them, without magnetic breakdown. Except in any section on phonons, the scattering isn't calculated. Every state is assumed to have either the same mean free path λ or the same relaxation time, whose size then cancels from the weak-field Hall coefficient. In r²SCAN, PBEsol, LAK and HSE06 the sheets are the program's coarser ones, since the run with the usual ones failed. The Hall tensors for assumed scattering in r²SCAN, PBEsol, LAK and HSE06, at 295 K, and any bands' parts of them, come instead from further runs, in which our own code summed the weak-field limit of Chambers's formula over the sheets' triangles, with no orbits. Those sheets were cut at the usual accuracy, though in r²SCAN, PBEsol, LAK and HSE06 without the program's optional refinement.", "definitions": "The Hall tensor R is that of E = (R B) × J, and is negative for electrons. Its mean is a third of its trace. The Hall density is 1/|eR|, from that mean, and counts the carriers only for a single round pocket. ρλ is the resistivity times an equal path, and its mean is that of the mean conductivity. The Hall mobility is the size of the mean R over the mean resistivity, so in an anisotropic metal it mixes directions. It's left out where the anisotropy is extreme, or puts it above the mobility for every choice of axes. The ballistic conductance is per area of the named plane. x lies along a, y in the plane of a and b, and z at right angles to both.", "tests": "Our tests, as shares of a Hall tensor's largest component (or of 0.5e-10 m³/C, if that is more), for assumed scattering: in the main method, finer meshes and sheets moved about 4,000 metals' tensors at 0 K by a median 0.3%, about one in 100 by over 10%, and the worst by 56%. Our own sum over the triangles stands in for the orbits where the usual sheets failed, where ρλ differs over tenfold between directions, or where the tensors at 0 and 295 K lie very far apart. In PBEsol, VASP with BoltzTraP2 repeated 131 cells of up to 8 atoms within a median 2.5% for equal paths and 5% for equal times, though a tenth were over about 20% off, and the worst 73%. The finer settings moved the mean transverse magnetoresistance at 100 T nm by a median 0.3% of itself and up to 20%, where it's over 0.001%. HSE06's k-mesh is twice as coarse as the others', and neither it nor the phonons' meshes were tested.", "lab_check": "Our Hall coefficients missed their lab check, which was fixed beforehand for equal paths. In 15 nonmagnetic compounds at room temperature, two of them silicides and none an aluminide, the main method's differed from the measured ones by a median 59%, with one sign wrong, and 5 of 14 elements' signs were wrong too. For equal times the compounds' differed by 57%, with no sign wrong. With the phonons' own scattering they differed by 39%, with no sign wrong, in the 14 that gave a value. Most of the measurements are of films or were read off figures, and three doubtful ones were left out. Other studies of three of our worst misses, which we looked for only afterwards, differ from those used by up to tenfold and lie nearer to ours, so these figures may overstate our errors up to twofold.", "with_the_phonons'_scattering": {"method": "The linearised Boltzmann equation was solved at 295 K, at each functional's own 0 K lattice and without spin–orbit coupling, with harmonic phonons and their couplings from density-functional perturbation theory. It leaves out thermal expansion, anharmonicity, defects and all other scattering. The mean free path is ρλ over the resistivity, averaged over three axes.", "by_method": {"r²SCAN": {"Hall_coefficient_1e-10_m3_C": 3.97, "resistivity_uohm_cm": 27.4, "mean_free_path_nm": 4.51, "Hall_mobility_cm2_V_s": 15.0, "cell_lengths_A": [4.092, 4.092, 4.092]}}, "the_resistivity's_lab_check": "This method missed its lab check. At room temperature the main method differed from the measured phonon-limited resistivities of 10 compounds by a factor of 1.6 on average (7 too low). Studies of one compound can differ by 70%. It differed from 16 less certain values, most of which include defects' resistance, by a factor of 1.9 on average (15 too low)."}, "Hall_coefficient_at_295_K_for_assumed_scattering_1e-10_m3_C": {"r²SCAN": {"equal_mean_free_paths": 1.23, "equal_relaxation_times": 2.52}, "PBEsol": {"equal_mean_free_paths": 1.26, "equal_relaxation_times": 2.52}, "LAK": {"equal_mean_free_paths": 1.17, "equal_relaxation_times": 2.53}, "HSE06": {"equal_mean_free_paths": 0.789, "equal_relaxation_times": 1.89}, "r²SCAN with spin–orbit coupling": {"equal_mean_free_paths": 1.2, "equal_relaxation_times": 2.38}}, "its_mean_for_equal_paths": {"sign": "All 5 methods with a value have it positive, though they share that assumption.", "range_across_methods_1e-10_m3_C": 0.471, "as_percent_of_their_mean_size": 42.0}, "from_that_mean": {"r²SCAN": {"sign": "as of holes", "Hall_density_1e22_per_cm3": 5.07, "Hall_density_per_atom": 0.694, "Hall_mobility_for_each_nm_of_path_cm2_V_s": 0.997}, "PBEsol": {"sign": "as of holes", "Hall_density_1e22_per_cm3": 4.95, "Hall_density_per_atom": 0.678, "Hall_mobility_for_each_nm_of_path_cm2_V_s": 1.04}, "LAK": {"sign": "as of holes", "Hall_density_1e22_per_cm3": 5.32, "Hall_density_per_atom": 0.729, "Hall_mobility_for_each_nm_of_path_cm2_V_s": 0.932}, "HSE06": {"sign": "as of holes", "Hall_density_1e22_per_cm3": 7.91, "Hall_density_per_atom": 1.08, "Hall_mobility_for_each_nm_of_path_cm2_V_s": 0.562}, "r²SCAN with spin–orbit coupling": {"sign": "as of holes", "Hall_density_1e22_per_cm3": 5.18, "Hall_density_per_atom": 0.71, "Hall_mobility_for_each_nm_of_path_cm2_V_s": 0.967}}, "by_band_in_r²SCAN_for_equal_paths": {"about": "The bands near the Fermi level, upwards in energy, but for those with next to no part. Two that a screw axis sticks together on a face of the zone count as one.", "bands": [{"percent_of_the_conductivity": 0.5, "part_of_the_mean_Hall_coefficient_1e-10_m3_C": 0.136}, {"percent_of_the_conductivity": 0.6, "part_of_the_mean_Hall_coefficient_1e-10_m3_C": 0.14}, {"percent_of_the_conductivity": 17.8, "part_of_the_mean_Hall_coefficient_1e-10_m3_C": 1.13}, {"percent_of_the_conductivity": 81.2, "part_of_the_mean_Hall_coefficient_1e-10_m3_C": -0.175}]}, "magnetoresistance": {"about": "The rise of the resistivity in a field, in % and to no finer than 0.001, for equal paths. It depends only on the field times the path. A mean is over fields and currents along x, y and z. These values have no lab check.", "transverse_mean": {"r²SCAN": {"100 T nm": 0.94, "1000 T nm": 26.0}, "PBEsol": {"100 T nm": 0.94, "1000 T nm": 26.0}, "LAK": {"100 T nm": 0.92, "1000 T nm": 25.0}, "HSE06": {"100 T nm": 0.99, "1000 T nm": 24.0}, "r²SCAN with spin–orbit coupling": {"100 T nm": 0.77, "1000 T nm": 25.0}}, "longitudinal_mean": {"r²SCAN": {"100 T nm": 0.78, "1000 T nm": 20.0}, "PBEsol": {"100 T nm": 0.74, "1000 T nm": 20.0}, "LAK": {"100 T nm": 0.78, "1000 T nm": 20.0}, "HSE06": {"100 T nm": 0.92, "1000 T nm": 23.0}, "r²SCAN with spin–orbit coupling": {"100 T nm": 0.57, "1000 T nm": 19.0}}}, "Fermi_surface": {"r²SCAN": {"rho_lambda_1e-16_ohm_m2": 12.4, "mean_speed_1e5_m_s": 3.43, "ballistic_conductance_1e15_S_m2": {"(001)": 0.628, "(110)": 0.587, "(111)": 0.607}}, "PBEsol": {"rho_lambda_1e-16_ohm_m2": 12.2, "mean_speed_1e5_m_s": 3.37, "ballistic_conductance_1e15_S_m2": {"(001)": 0.639, "(110)": 0.597, "(111)": 0.615}}, "LAK": {"rho_lambda_1e-16_ohm_m2": 12.6, "mean_speed_1e5_m_s": 3.36, "ballistic_conductance_1e15_S_m2": {"(001)": 0.615, "(110)": 0.576, "(111)": 0.597}}, "HSE06": {"rho_lambda_1e-16_ohm_m2": 14.0, "mean_speed_1e5_m_s": 3.93, "ballistic_conductance_1e15_S_m2": {"(001)": 0.546, "(110)": 0.518, "(111)": 0.538}}, "r²SCAN with spin–orbit coupling": {"rho_lambda_1e-16_ohm_m2": 12.5, "mean_speed_1e5_m_s": 3.38, "ballistic_conductance_1e15_S_m2": {"(001)": 0.622, "(110)": 0.583, "(111)": 0.603}}}, "at_0_K": {"Hall_coefficient_1e-10_m3_C": {"r²SCAN": {"equal_mean_free_paths": 1.23, "equal_relaxation_times": 2.52}}, "largest_change_of_a_component_with_finer_meshes_and_sheets_in_r²SCAN": {"equal_mean_free_paths": {"1e-10_m3_C": 0.003, "percent_of_the_largest_component": 0.2}, "equal_relaxation_times": {"1e-10_m3_C": 0.013, "percent_of_the_largest_component": 0.5}}}, "copper_calculated_likewise": {"Hall_coefficient_at_295_K_1e-10_m3_C": {"with_the_phonons'_scattering": {"r²SCAN": -0.399, "PBEsol": -0.389, "RPBE": -0.477}, "equal_mean_free_paths": {"r²SCAN": -0.357, "PBEsol": -0.358, "LAK": -0.35, "HSE06": -0.375}, "equal_relaxation_times": {"r²SCAN": -0.452, "PBEsol": -0.453, "LAK": -0.444, "HSE06": -0.472}}, "transverse_magnetoresistance_at_100_T_nm_percent": {"r²SCAN": 0.027, "PBEsol": 0.027, "LAK": 0.027, "HSE06": 0.028}}, "structure_in_r²SCAN": {"conventional_cell": {"lengths_A": [4.0917, 4.0917, 4.0917], "angles_deg": [90.0, 90.0, 90.0]}, "primitive_vectors_A": [[4.0917, 0.0, 0.0], [0.0, 4.0917, 0.0], [0.0, 0.0, 4.0917]], "fractional_sites": [["Sc", 0.0, 0.0, 0.0], ["Rh", 0.0, 0.5, 0.5], ["Rh", 0.5, 0.0, 0.5], ["Rh", 0.5, 0.5, 0.0], ["B", 0.5, 0.5, 0.5]]}, "run_times": ["r²SCAN relaxation of the crystal, with a search for lower electronic states, in our DFT code (5 atoms): 20 s on 32 vCPUs (AMD EPYC).", "r²SCAN Fermi sheets at 295 K, with their orbits in a magnetic field, in our DFT code, in which at least one calculation stopped for want of memory: 25 s on 16 vCPUs (AMD EPYC 9R45).", "r²SCAN Fermi sheets at 295 K, with their orbits in a magnetic field, in our DFT code (5 atoms): 25 s on 16 vCPUs (AMD EPYC).", "r²SCAN Fermi sheets at 0 K, with their orbits in a magnetic field, in our DFT code, 2 runs (5 atoms): 11 to 17 s each on 16 vCPUs (AMD EPYC).", "PBEsol Fermi sheets at 295 K, with their orbits in a magnetic field, in our DFT code, in which at least one calculation stopped for want of memory: 42 s on 16 vCPUs (Intel Xeon).", "PBEsol Fermi sheets at 295 K, with their orbits in a magnetic field, in our DFT code (5 atoms): 16 s on 16 vCPUs (AMD EPYC).", "LAK Fermi sheets at 295 K, with their orbits in a magnetic field, in our DFT code, in which at least one calculation stopped for want of memory: 14 s on 16 vCPUs (AMD EPYC).", "LAK Fermi sheets at 295 K, with their orbits in a magnetic field, in our DFT code (5 atoms): 38 s on 16 vCPUs (AMD EPYC).", "HSE06 Fermi sheets at 295 K, with their orbits in a magnetic field, in our DFT code, in which at least one calculation stopped for want of memory: 29 s on 16 vCPUs (AMD EPYC).", "HSE06 Fermi sheets at 295 K, with their orbits in a magnetic field, in our DFT code (5 atoms): 20 s on 16 vCPUs (AMD EPYC).", "r²SCAN with spin–orbit coupling Fermi sheets at 295 K, with their orbits in a magnetic field, in our DFT code (5 atoms): 120 s on 16 vCPUs (AMD EPYC 9755).", "r²SCAN phonons and their Hall coefficient, in our DFT code (5 atoms): 822 s on 32 vCPUs (Intel Xeon).", "r²SCAN Fermi sheets at 295 K, for the sum over their triangles, in our DFT code (5 atoms): 11 s on 16 vCPUs (Intel Xeon).", "PBEsol Fermi sheets at 295 K, for the sum over their triangles, in our DFT code (5 atoms): 11 s on 16 vCPUs (Intel Xeon).", "LAK Fermi sheets at 295 K, for the sum over their triangles, in our DFT code (5 atoms): 10 s on 16 vCPUs (AMD EPYC).", "HSE06 Fermi sheets at 295 K, for the sum over their triangles, in our DFT code (5 atoms): 21 s on 16 vCPUs (AMD EPYC)."]}